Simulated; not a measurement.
{"formula": "V2SiO4", "space_group": "Fd-3m", "property": "magnetic ground state among collinear orders", "method": {"name": "r²SCAN+U (U = 1 eV on V)", "program": "dft", "known_error": "On oxides and halides with a U in our tests, it told rightly whether a magnet has a net moment or is an antiferromagnet in 158 of 184, missed measured ordered moments by 0.3 μB on average, and gave an order to 10 of 11 that really have none. Its competing phases and elements may have used one too. Put on one zero, their energies agreed within 0.13 meV per atom in nine of ten, but about one magnetic run in fifty ended in another state."}, "notes": ["The moments are spins alone, and a site's is that within a sphere whose radius is about 0.4 of its atom's shortest bond.", "In our tests on oxides, the gap in r²SCAN with a U missed measured ones by 0.5 eV on average, and was about as often too wide as too narrow."], "caution": "Some of these results are doubtful; see the notes after them.", "values": {"magnetic_order": "antiferromagnetic", "kind_of_order_is_decided_in_this_method": true, "net_moment_μB_per_formula_unit": 0.0, "site_moments_μB": {"V": [2.14, -2.14]}, "list_of_orders": [{"order": "the ground state's order (spins opposed in 2/3 of the V–V pairs at 2.94 Å and 1/3 at 5.09 Å)", "energy_meV_per_magnetic_atom": -327}, {"order": "spins opposed in 2/3 of the V–V pairs at 2.94 Å and 2/3 at 5.09 Å", "energy_meV_per_magnetic_atom": -320}, {"order": "spins opposed in half of the V–V pairs at 2.94 Å and half at 5.09 Å", "energy_meV_per_magnetic_atom": -242}, {"order": "spins opposed in 1/3 of the V–V pairs at 2.94 Å and 2/3 at 5.09 Å", "energy_meV_per_magnetic_atom": -172}, {"order": "parallel spins", "energy_meV_per_magnetic_atom": 0}]}, "structure": {"origin_choice": 2, "cell": {"a": 8.24}, "sites": [["V", "16c", 0, 0, 0], ["Si", "8b", 0.375, 0.375, 0.375], ["O", "32e", 0.2596, 0.2596, 0.2596]], "relaxed_in": "r²SCAN+U (U = 1 eV on V)", "starting_structure": "a calculated one from the Materials Project"}, "ground_state": {"method": "r²SCAN+U", "program": "dft", "energy_above_hull_meV_per_atom": 0}, "notes_on_the_results": {"notes": ["By their coarse meshes of k-points, the list's energies can be several meV off.", "The crystal's relaxation began in space group Imma with 14 atoms in the primitive cell, and ended within 0.03 Å of the higher symmetry of space group Fd-3m.", "Spins are opposed in 2/3 of the V–V pairs at 2.91 Å.", "This is the lowest state found from six collinear starts. The list's distances and energies, per V, are from rougher runs with fewer k-points, on the structure relaxed from parallel spins. With the two compared states relaxed and with the full k-points, this state lies 350 meV per V below parallel spins. The list leaves out the state without moments, which lies at +1421.", "In its magnetic order, a distortion shifts atoms by up to 0.04 Å, which is averaged out in the structure that is given. Before that averaging, V has 6 O (2 at 2.12, 2 at 2.14 and 2 at 2.16 Å)."]}}